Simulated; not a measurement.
{"formula": "Mg6SnO8", "space_group": "Fm-3m", "property": "point defect", "of": {"defect": "interstitial H"}, "method": {"name": "HSE06 supercell at one k-point, with the atoms held where r²SCAN left them after a search in PBEsol, and corrected for its size", "program": "VASP 6.6.1, with our DFT code for the band gap and the permittivities, and pydefect 0.10.1 for the correction"}, "notes": ["Charges from +1 to −1 were calculated, in a supercell of 90 atoms whose images lie 10.5 Å apart. There, at one mean-value k-point, away from Γ, VASP relaxed eleven defect structures with PBEsol, and then, with r²SCAN, the best at each charge that the defect held. A relaxation stops, often at its first step in the second functional, once it is predicted to gain under 4 meV more in the first or 8 meV in the second, and that gain is counted. One that runs out of steps may have up to 50 meV left. The size correction (after Kumagai and Oba) uses a static permittivity of 9.7.", "VASP then ran HSE06 on four of the defect's structures and on the perfect cell, with the atoms held. Those are the states that were stable in r²SCAN or might become so, and the hybrid hasn't tested any other charge. The valence-band top is the perfect cell's highest level, moved by r²SCAN's step from its k-point to the true top, and the gap of 5.6 eV is HSE06's by our DFT code. These values leave out spin–orbit coupling, which hardly changes the ground state's gap.", "Only its likeliest places were calculated, so a lower one may have been missed. Only the nearest neighbours are listed, so longer bonds may be left out.", "The remaining notes are on the crystal's structure and ground state.", "The gap in r²SCAN is typically 20 to 30% too narrow, by our tests."], "caution": "Some of these results are doubtful; see the notes after them.", "structure": {"cell": {"a": 8.537}, "sites": [["Mg", "24d", 0, 0.25, 0.25], ["Sn", "4a", 0, 0, 0], ["O", "8c", 0.25, 0.25, 0.25], ["O", "24e", 0.2391, 0, 0]], "relaxed_in": "r²SCAN", "starting_structure": "a guess, made by putting other elements into a known structure and scaling its cell"}, "values": {"host_band_gap_eV": 5.57, "stable_charges": null, "transition_levels": [{"charges": "+1/-1", "above_valence_band_eV": null, "below_conduction_band_eV": null}]}, "ground_state": {"method": "r²SCAN", "program": "our DFT code", "energy_above_hull_meV_per_atom": 64, "magnetic_order": "none"}, "notes_on_the_results": {"notes": ["The perfect crystal gains by a distortion that a defect or a carrier set off in another calculation, so it is probably unstable at 0 K, and these numbers are for the undistorted form.", "As the Fermi level rises through the gap, the defect's charge seems to go from +1 to −1. (+1/−1) isn't settled: at a charge of 0, the study in r²SCAN, with self-interaction taken out, traps its electron, and the hybrid binds it less than that study does, and by under 0.6 eV if at all, on a structure from that study. Whatever that state's energy, the charges +1 and −1 cross 4.98 eV above the valence-band top and 0.59 eV below the conduction-band bottom, so the donor level is at least that deep. The charge of −1 may not be stable at all, since the state at a charge of 0 may lie lower.", "Counting from the valence-band top, the study from r²SCAN's energies, in the same gap, has (+1/0) at 4.21 eV. That study's energy at a charge of 0 isn't plain r²SCAN's, whose self-interaction tends to spread a carrier. The trapped electron's energy is taken from its orbital, as calculated in the same structure without that carrier. Not all of that study's levels are settled.", "At a charge of +1, it has 1 O at 0.97 Å. At a charge of −1, it has 1 O at 0.97 Å, and one O atom has moved 0.8 Å towards it.", "With self-interaction taken out, the study in r²SCAN traps an electron 1.36 eV from the conduction-band bottom, at a charge of 0. Methods can differ by half an eV or more on such a carrier, even on one structure.", "In r²SCAN the lowest state at a charge of −1 came from the proton's own structure, and lies 0.73 eV below the best from the other starting structures. From +1 to that state the H stays bonded to O, and one Sn–O bond lengthens from 2.30 to 2.69 Å.", "These further numbers aren't settled. A state at a charge of 0 isn't counted, since a carrier is bound less than in r²SCAN with its self-interaction taken out. If it is counted, then by HSE06's own states, at +1, 0 and −1, the metastable (+1/0) lies 0.44 eV below the conduction-band bottom.", "No starting structure put a second electron into the first one's distortion, so a state with two may lie lower than any here, which would deepen its level or add one.", "HSE06 often makes so wide a gap too narrow, by a few tenths of an eV or, in the widest, by over 2 eV, so levels may lie further from one edge or both than is given, and one just inside the true gap may be missed."], "on_the_method": {"known_error": "This sort of defect wasn't checked systematically, but donors' levels deeper than 0.1 eV were 0.3 eV from measured ones on average, and anion vacancies' 0.5 eV."}}, "run_times": {"this_property": ["Our DFT code, HSE06 single point with band energies (15 atoms, 3×3×3 k-mesh, bands at 1 k-point): 12 s on 16 vCPUs (AMD EPYC).", "Our DFT code, r²SCAN single point with band energies (15 atoms, 5×5×5 k-mesh, bands at 4 k-points): 4 s on 4 vCPUs (AMD EPYC).", "Our DFT code, r²SCAN DFPT Γ-point phonons, permittivity and Born charges with their ground state (15 atoms, 4×4×4 k-mesh, further k-points of its own for the field's response): 16 s on 16 vCPUs (AMD EPYC).", "pydefect, finite-size charge corrections, 19 runs: 2 to 4 s each on 4 vCPUs (AMD EPYC), summing to 46 s.", "Its runs, timed or not, include those on the perfect crystal, and the semilocal search for the defect's structures."]}}